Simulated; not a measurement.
{"material": "amorphous Si₇₂Ca₂₈ oxide", "nominal_atomic_percent": {"Ca": 10.29, "O": 63.24, "Si": 26.47}, "how_its_cells_were_made": "The learned potential PET-MAD-S 1.6 cooled 6 melts of about 98 atoms (starting temperature 4000 to 4400 K) at 87 to 96 K/ps, with its pressure corrected to DFT's, to 45% of their starting temperature, and then to 300 K in a few ps. VASP, in r²SCAN+rVV10 without spin, then relaxed each glass's atoms and volume at 0 K. Springs kept the hot anions from pairing. So fast a quench leaves more disorder than a real glass has, and the composition may really crystallise or unmix.", "cell": "Number 6 of 6. One cell's values scatter about the glass's.", "atoms_in_the_cell": {"Ca": 11, "O": 63, "Si": 26}, "structure": {"method": "A learned potential's quench, last relaxed in r²SCAN+rVV10 by our DFT code.", "cubic_cell_side_angstrom": 11.166, "positions_angstrom": {"Ca": [[7.89, 7.05, 0.86], [5.75, 0.14, 6.5], [9.4, 1.77, 6.29], [1.16, 7.1, 0.32], [2.34, 6.16, 3.9], [6.59, 8.87, 3.06], [7.89, 1.98, 9.7], [2.13, 2.97, 7.37], [5.28, 3.69, 6.92], [5.32, 10.65, 11.02], [2.59, 10.35, 8.71]], "O": [[2.46, 10.4, 2.52], [3.51, 6.95, 11.04], [5.47, 2.54, 10.7], [2.48, 3.03, 4.41], [1.49, 7.82, 2.48], [9.15, 4.62, 3.76], [9.48, 3.48, 1.42], [4.04, 0.88, 3.81], [6.58, 9.29, 5.36], [5.07, 4.99, 0.3], [0.98, 1.41, 0.78], [0.64, 4.13, 0.38], [9.35, 5.32, 7.56], [7.49, 0.87, 5.16], [8.38, 10.03, 7.31], [9.83, 1.56, 8.54], [0.99, 2.51, 9.57], [0.25, 3.36, 3.25], [9.8, 0.21, 0.84], [7.61, 5.74, 5.49], [3.49, 5.81, 2.23], [10.85, 8.81, 7.8], [3.19, 5.04, 6.42], [0.31, 11.12, 9.92], [2.98, 3.14, 0.19], [6.59, 4.84, 3.18], [9.35, 1.95, 3.7], [0.94, 0.96, 4.42], [0.09, 9.86, 3.49], [3.78, 6.89, 8.3], [0.23, 3.01, 5.9], [7.97, 11.05, 2.68], [8.01, 7.02, 3.15], [1.19, 0.84, 7.65], [3.88, 0.72, 9.7], [8.01, 9.2, 0.97], [4.28, 9.17, 9.75], [3.24, 7.55, 5.72], [5.09, 3.22, 4.55], [0.67, 9.76, 0.89], [1.59, 8.3, 9.51], [5.11, 10.4, 2.04], [10.49, 10.63, 5.87], [3.97, 3.25, 8.64], [3.94, 1.81, 6.29], [8.29, 6.64, 9.56], [10.12, 6.09, 0.81], [6.97, 2.26, 2.89], [6.93, 7.87, 7.57], [9.09, 8.24, 5.91], [9.54, 4.36, 10.09], [1.35, 6.79, 7.27], [4.12, 9.45, 4.24], [3.97, 9.91, 6.9], [7.39, 0.43, 0.01], [6.05, 1.6, 8.35], [5.8, 7.05, 9.81], [10.91, 6.53, 9.29], [5.66, 7.32, 1.5], [7.78, 3.32, 6.66], [4.75, 3.12, 2.04], [1.79, 9.75, 5.46], [6.76, 5.32, 7.91]], "Si": [[1.44, 2.75, 11.13], [0.91, 2.59, 4.54], [5.88, 3.4, 3.14], [1.2, 9.38, 2.4], [7.97, 4.87, 6.81], [10.24, 4.56, 0.44], [0.62, 7.65, 8.45], [9.81, 3.36, 3.02], [7.87, 5.63, 3.87], [3.33, 9.2, 5.64], [0.15, 0.05, 0.36], [9.82, 9.44, 6.75], [2.94, 6.5, 6.99], [4.49, 6.32, 1.11], [8.29, 10.77, 1.06], [7.88, 1.17, 3.66], [9.55, 5.69, 9.12], [3.83, 2.17, 4.74], [4.24, 7.6, 9.71], [7.6, 8.78, 6.42], [4.54, 3.48, 0.48], [0.2, 1.2, 8.84], [3.95, 10.6, 3.08], [0.59, 10.62, 4.83], [4.74, 1.99, 9.27], [6.88, 6.75, 8.7]]}}, "density": {"method": "The volume that VASP's r²SCAN+rVV10 gave after the learned potential's quench.", "known_error": "It was 4% from the measured density (root mean square) in 45 oxide glasses and dense films.", "g_per_cm3": 2.6}, "thermal_conductivity": {"method": "Calculated by the harmonic theory of Allen and Feldman, in r²SCAN+rVV10 without spin, by our plane-wave PAW DFT code. That relaxed the cell's atoms again at its volume, to 0.003 eV/Å, and found its force constants by perturbation theory, at 500 eV and Γ. They were interpolated to 4×4×4 wavevectors, with the long-ranged forces of the Born charges. A mode's diffusivity sums its couplings to the others by the heat flux, and we gave that sum's delta function a Gaussian's standard deviation of 1.4 meV, which is four spacings of the lower half of the modes. The modes have Bose–Einstein statistics, and the structure is frozen at every temperature. Anharmonicity, the long free paths of sound waves, any electrons' heat and a film's interfaces are left out.", "known_error": "It usually reads low, and it failed its check on films. For about 55 bulk oxide glasses at room temperature, it gave a median 0.8 of the measured value, and 0.65 to 1.1 for eight in ten. About a quarter of those were measured as diffusivities, which we multiplied by our own heat capacities. For 19 oxide and nitride films the median was 0.8 too, but that range was 0.5 to 1.6, and it predicted the changes between one laboratory's films no better than assuming none. In–Zn and In–Ga–Zn oxides read 0.45 to 0.75, and no oxide of Hf or Zr could be checked. Other temperatures are nearly unchecked, and the cold values can be much lower still, as Si₃N₄'s was at 100 K.", "at_300_k_w_per_m_k": 0.836, "along_x_y_and_z_at_300_k_w_per_m_k": [0.922, 0.706, 0.878], "by_temperature_w_per_m_k": {"100 K": 0.449, "150 K": 0.606, "200 K": 0.709, "250 K": 0.782, "300 K": 0.836, "400 K": 0.909, "500 K": 0.955, "600 K": 0.986}}, "dielectric_response": {"method": "Perturbation theory in r²SCAN+rVV10 by our DFT code, on a shifted 2×2×2 mesh, with the ions' part from the harmonic modes at Γ. One soft mode can dominate that part in a cell.", "known_error": "These weren't themselves checked against measurements. In 356 oxide cells both constants were a median 2% above those of a method in VASP, whose static constant erred by about 25% against measured oxides. That one was 1.6 to 1.8 times too high for five of nine films with much La or Zr, and only 0.4 to 0.6 of the four highest measured constants, those of Nb₂O₅, SrTa₂O₆, LaLuO₃ and a bismuth borate.", "electronic_dielectric_constant": 2.47, "static_dielectric_constant": 7.0, "mean_born_charges_e": {"Ca": 2.35, "O": -1.7, "Si": 3.13}}, "run_times": ["r²SCAN+rVV10 relaxation, perturbation theory with a field and Allen–Feldman sums in our DFT code (100 atoms): 425 s on 16 vCPUs (AMD EPYC)."]}